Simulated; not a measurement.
{"formula": "FrOs2O6", "space_group": "Fd-3m", "property": "Mössbauer parameters", "of": {"nucleus": "189Os"}, "method": {"name": "r²SCAN", "program": "dft", "known_error": "These runs use the DFT code's usual PAW data, as the ground state did."}, "notes": ["The parameters are for atoms at rest. Velocities are for the γ ray of 36.2 keV. The coupling is eQVzz, for the ground level's tabulated quadrupole moment Q of +860 mb (Stone, IAEA, INDC(NDS)-0833, 2021).", "The hyperfine field rests on the calculated magnetic order, leaves out its orbital and dipolar parts, which can be as large, and isn't given as a value. It has hardly been tested at this nucleus, and may be several times off.", "The isomer shift is against a source of ¹⁸⁹Ir, from the density at the nucleus by a straight line that is fitted to the measured shifts of 5 sites. So few sites, none of them in an alloy, make the known error itself unsure, and three of them are complex ions, which we calculated in salts of our own choice. We haven't compared this nucleus's calculated couplings with measured ones.", "Spin–orbit coupling is left out, which can move the gradients at and beside Os. In our tests it moved some heavy elements' by next to nothing, and Bi's in Bi₂Se₃ by over half.", "The gradients are those of the magnetic state, whose order, uneven filling of the orbitals or slight distortion can give a site a gradient or an asymmetry that the structure's symmetry forbids.", "The gradient at Os depends on how its open d shell is filled, which spin–orbit coupling, left out here, can change. In our tests on four salts of Fe with nearly degenerate d orbitals, the splittings were mostly 1.6 to 3 times too large.", "The remaining notes are on the crystal's structure and ground state.", "Rough estimates, from structures that learned potentials relaxed, put some other structures of this formula higher, and DFT didn't calculate them.", "Nearly all the compounds of Fr from which the hull is built are copies of like elements' compounds, so a missing competing phase is likelier than usual.", "Without a U, r²SCAN can turn an insulating oxide or halide with moments into a metal.", "The magnetic orders were compared without spin–orbit coupling, which is strong on Os, and can change which is lowest.", "r²SCAN can give a metal moments that are too large, or that the real one lacks, and can choose the wrong order."], "caution": "The crystal's structure or ground state is in some doubt; see the notes after the results.", "values": {"sites": {"Os": {"isomer_shift_mm_per_s": -0.31, "quadrupole_coupling_mm_per_s": -8.05, "Vzz_1e21_V_per_m2": -11.3, "asymmetry": 0.24, "Vzz_axis": "along ⟨111⟩", "contact_hyperfine_field_T": null}}}, "structure": {"origin_choice": 2, "cell": {"a": 10.179}, "sites": [["Fr", "8a", 0.125, 0.125, 0.125], ["Os", "16d", 0.5, 0.5, 0.5], ["O", "48f", 0.4363, 0.125, 0.125]], "relaxed_in": "r²SCAN", "starting_structure": "a guess, made by putting other elements into another crystal's structure, with its cell estimated from like compounds, by learned potentials and a fit to DFT's volumes"}, "ground_state": {"method": "r²SCAN", "program": "dft", "energy_above_hull_meV_per_atom": 0, "magnetic_order": "antiferromagnetic"}, "notes_on_the_results": {"notes": ["At Os the calculation gives a contact hyperfine field of size 49.6 T.", "By Löwdin's projections in the DFT code, Os's d orbitals hold 5.70 electrons, and dxy + dx²−y² − (dxz + dyz)/2 − dz² is −0.06, with z along the axis of Vzz. These counts move charge from anions to cations, so they compare only between sites with like neighbours, and to about 0.03 electron. A positive imbalance makes Vzz more positive, but uneven p orbitals, which aren't counted, often outweigh it.", "The remaining notes are on the crystal's structure and ground state.", "In its magnetic order, a distortion shifts atoms by up to 0.07 Å, which is averaged out in the structure that is given.", "Spin–orbit coupling takes the ground state's density of states at the Fermi level from 0.27 to 0.34 per eV per atom."]}, "run_times": {"this_property": ["r²SCAN single point with electric field gradients (36 atoms, 245 k-points, spin-polarised): 84 s on 16 vCPUs (Intel Xeon).", "r²SCAN single point with electric field gradients on a coarser k-mesh as a check (36 atoms, 96 k-points, spin-polarised): 6.3 min on 4 vCPUs (Intel Xeon).", "r²SCAN single point (36 atoms, 245 k-points, spin-polarised): 2.1 min on 16 vCPUs (Intel Xeon).", "Together these used 81 vCPU-minutes."]}}